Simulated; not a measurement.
{"formula": "CaF2", "space_group": "Fm-3m", "property": "a dopant's or impurity's charge states, levels and formation energy", "of": {"defect": "Sn on Ca's site"}, "series": ["Guests on Ca's site in CaF2 (Fm-3m)", "Sn on Ca's site in different crystals"], "results": {"r²SCAN": {"method": {"name": "r²SCAN supercell at one k-point, searched from several starting structures in PBEsol, corrected for its size, and set against HSE06's band edges, with the energies of the states that are stable or nearly so from a larger supercell of 117 atoms", "program": "VASP 6.6.1 for the supercells and the alignment of the band edges, and our DFT code for the host's permittivities, gap in HSE06 and competing phases, with our own scripts for the search, the relaxations and the size correction", "known_error": "As it's run here, against 16 measured levels of s and p elements on a site (12 in Si or Ge), this method was 0.09 eV off on average, or 7% of the gap (34% at worst), where guessing mid-gap is 31% off. That passed our mark. It gave no value for 2 more. The tests of the method as it's run here weren't blind: the calculation, and our rules for which values count, were refined after results on those cases had been seen, though nothing was fitted to them. Formation energies were checked only for 8 interstitial 3d metals in Si, and were 0.43 eV (16%) from measured ones on average, and mostly too low.", "formation_energies": "They are VASP's, all lowered by 0.01 eV, which is our DFT code's difference from it on single points at a charge of 0, each with its own elements. That is because VASP's PAW files here are lighter. At a charge of −4 the shifted energy still lies about 0.21 eV above our DFT code's."}, "values": {"host_band_gap_in_HSE06_eV": 9.44, "stable_charges": [2, 0, -2, -3, -4], "further_charges_may_be_stable": true, "transition_levels": [{"charges": "+2/0", "above_valence_band_eV": 4.29, "below_conduction_band_eV": 5.16}, {"charges": "0/-2", "above_valence_band_eV": 8.26, "below_conduction_band_eV": 1.18}, {"charges": "-2/-3", "above_valence_band_eV": 8.39, "below_conduction_band_eV": 1.06}, {"charges": "-3/-4", "above_valence_band_eV": 9.06, "below_conduction_band_eV": 0.38}], "formation_energy_with_fermi_level_at_valence_band_top_eV": {"+2": -7.96, "+1": -3.48, "0": 0.62, "-1": 9.08, "-2": 17.15, "-3": 25.53, "-4": 34.6}, "formation_energy_with_fermi_level_in_mid_gap_eV": 0.62, "growth_for_these_energies": {"favours_the_defect": "most", "chemical_potentials_from_elements_at_0_K_eV": {"Sn": 0.0, "Ca": -5.46}, "in_equilibrium_with": ["solid CaSn₂F₆ from the Materials Project"]}, "unpaired_electrons": {"+2": 0, "0": 0, "-2": 0, "-3": 1, "-4": 0}, "capture_of_a_carrier": {"charge_before": 2, "captures": "electron", "zero_phonon_line_eV": 4.97, "relaxation_energy_eV": 2.2, "mean_phonon_energy_meV": 58, "huang_rhys_factor": 37.7, "classical_barrier_to_nonradiative_capture_eV": 0.87, "emission_peak_if_radiative_eV": 2.77, "emission_width_at_300_K_eV": 0.94}}, "bader_charges": {"method": "Bader's partition of r²SCAN's density in our DFT code, on VASP's structures and spins, in units of e. They are usually much smaller than formal charges.", "by_the_cell's_charge": {"+2": {"guest": 2.84, "atom_that_it_replaces": 1.69, "nearest_neighbours": [{"element": "F", "count": 8, "mean_charge": -0.79, "in_the_perfect_crystal": -0.85}]}, "0": {"atom_that_it_replaces": 1.69, "nearest_neighbours": [{"element": "F", "count": 8, "mean_charge": -0.84, "in_the_perfect_crystal": -0.85}]}, "−2": {"guest": 0.29, "atom_that_it_replaces": 1.69, "nearest_neighbours": [{"element": "F", "count": 6, "mean_charge": -0.86, "in_the_perfect_crystal": -0.85}]}, "−3": {"guest": -0.47, "atom_that_it_replaces": 1.69, "nearest_neighbours": [{"element": "F", "count": 2, "mean_charge": -0.86, "in_the_perfect_crystal": -0.85}]}, "−4": {"guest": -1.17, "atom_that_it_replaces": 1.69, "nearest_neighbours": [{"element": "F", "count": 1, "mean_charge": -0.85, "in_the_perfect_crystal": -0.85}]}}}, "second_code": {"method": "Our DFT code repeated the stable states in r²SCAN as single points on VASP's structures and spins, with its own PAW files and its own energies of the elements. It then searched each for a lower electronic state, with the spin free and the atoms held. The structures, the band edges, any change in a larger supercell and any hydrogen-like estimate are taken from the first calculation, so those aren't checked.", "levels_above_valence_band": {"(+2/0)": {"VASP_eV": 4.29, "dft_eV": 4.36, "difference_as_percent_of_the_gap": 0.8}, "(0/−2)": {"VASP_eV": 8.26, "dft_eV": 8.22, "difference_as_percent_of_the_gap": -0.4}, "(−2/−3)": {"VASP_eV": 8.39, "dft_eV": 8.33, "difference_as_percent_of_the_gap": -0.6}, "(−3/−4)": {"VASP_eV": 9.06, "dft_eV": 8.99, "difference_as_percent_of_the_gap": -0.8}}, "formation_energy_from_the_elements_in_mid_gap": {"VASP_eV": 6.09, "dft_eV": 6.08, "difference_as_percent": -0.2}, "search_by_charge": {"+2": "It found no state more than 0.05 eV lower.", "0": "It found no state more than 0.05 eV lower.", "−2": "It found no state more than 0.05 eV lower.", "−3": "It found no state more than 0.05 eV lower.", "−4": "It found no state more than 0.05 eV lower."}}, "g0w0": {"method": "Our DFT code ran G₀W₀ from r²SCAN, without spin–orbit coupling, on the host's own cell, with a k-mesh of 4×4×4, and on the defect's closed shells, with the supercell's 60 sites and one k-point. A closed shell's quasiparticle gives the level with the atoms held, and our own code corrects that for the cell's size, taking its charge as a point. VASP's energy of the relaxation that follows is added where an electron leaves, and subtracted where one arrives. A level that takes several electrons at once is the mean of its steps. These levels weren't converged in the cell's size or checked against measurements, and a d or f level can depend strongly on the functional from which G₀W₀ starts.", "host's_gap_eV": 11.57, "levels": {"(+2/0)": {"r²SCAN's_level_as_percent_of_HSE06's_gap": 45, "G₀W₀'s_level_above_its_valence_band_eV": 5.39, "steps": [{"from_charge": 2, "to_charge": 1, "G₀W₀'s_level_with_the_atoms_held_eV": 7.86, "r²SCAN's_relaxation_energy_eV": 2.2, "change_in_a_larger_supercell_eV": 0.03}, {"from_charge": 0, "to_charge": 1, "G₀W₀'s_level_with_the_atoms_held_eV": 3.26, "r²SCAN's_relaxation_energy_eV": 1.89, "change_in_a_larger_supercell_eV": -0.06}]}, "(0/−2)": {"r²SCAN's_level_as_percent_of_HSE06's_gap": 87, "G₀W₀'s_level_above_its_valence_band_eV": 9.83, "as_percent_of_its_gap": 85, "steps": [{"from_charge": 0, "to_charge": -1, "G₀W₀'s_level_with_the_atoms_held_eV": 11.77, "r²SCAN's_relaxation_energy_eV": 1.6, "change_in_a_larger_supercell_eV": -0.02}, {"from_charge": -2, "to_charge": -1, "G₀W₀'s_level_with_the_atoms_held_eV": 8.12, "r²SCAN's_relaxation_energy_eV": 1.36, "change_in_a_larger_supercell_eV": 0.03}]}, "(−2/−3)": {"r²SCAN's_level_as_percent_of_HSE06's_gap": 89, "G₀W₀'s_level_above_its_valence_band_eV": 9.94, "as_percent_of_its_gap": 86, "steps": [{"from_charge": -2, "to_charge": -3, "G₀W₀'s_level_with_the_atoms_held_eV": 12.09, "r²SCAN's_relaxation_energy_eV": 2.19, "change_in_a_larger_supercell_eV": 0.04}]}, "(−3/−4)": {"r²SCAN's_level_as_percent_of_HSE06's_gap": 96, "G₀W₀'s_level_above_its_valence_band_eV": 10.68, "as_percent_of_its_gap": 92, "steps": [{"from_charge": -4, "to_charge": -3, "G₀W₀'s_level_with_the_atoms_held_eV": 8.95, "r²SCAN's_relaxation_energy_eV": 1.67, "change_in_a_larger_supercell_eV": 0.06}]}}}}, "HSE06": {"method": {"name": "HSE06 supercell at one k-point, with the atoms relaxed from where r²SCAN left them after a search in PBEsol, and corrected for its size, with r²SCAN's changes of energy in a larger supercell of 117 atoms", "program": "Our DFT code, after the semilocal runs in VASP 6.6.1, with our own scripts for the search, the relaxations and the size correction", "known_error": "As it's run here, against 18 measured levels of s and p elements on a site (13 in Si or Ge), this method was 0.08 eV off on average, or 9% of the gap (36% at worst), and mostly too high, where guessing mid-gap is 32% off. That passed our mark. The tests of the method as it's run here weren't blind: the calculation, and our rules for which values count, were refined after results on those cases had been seen, though nothing was fitted to them."}, "values": {"host_band_gap_eV": 9.44, "stable_charges": [2, 0, -2, -3, -4], "further_charges_may_be_stable": true, "transition_levels": [{"charges": "+2/0", "above_valence_band_eV": 4.39, "below_conduction_band_eV": 5.05}, {"charges": "0/-2", "above_valence_band_eV": 8.31, "below_conduction_band_eV": 1.14}, {"charges": "-2/-3", "above_valence_band_eV": 8.48, "below_conduction_band_eV": 0.96}, {"charges": "-3/-4", "above_valence_band_eV": 9.11, "below_conduction_band_eV": 0.33}]}}, "DD-RSH-CAM": {"method": {"name": "DD-RSH-CAM supercell at one k-point, with the atoms relaxed from where r²SCAN left them after a search in PBEsol, and corrected for its size, with r²SCAN's changes of energy in a larger supercell of 117 atoms", "program": "Our DFT code, after the semilocal runs in VASP 6.6.1, with our own scripts for the search, the relaxations and the size correction", "known_error": "As it's run here, against 16 measured levels of s and p elements on a site (13 in Si or Ge), this method was 0.10 eV off on average, or 10% of the gap (42% at worst), and mostly too high, where guessing mid-gap is 31% off. That passed our mark. It gave no value for 2 more. The tests of the method as it's run here weren't blind: the calculation, and our rules for which values count, were refined after results on those cases had been seen, though nothing was fitted to them."}, "values": {"host_band_gap_eV": 13.34, "stable_charges": [2, 0, -2, -3, -4], "further_charges_may_be_stable": true, "transition_levels": [{"charges": "+2/0", "above_valence_band_eV": 7.45, "below_conduction_band_eV": 5.89}, {"charges": "0/-2", "above_valence_band_eV": 11.03, "below_conduction_band_eV": 2.32}, {"charges": "-2/-3", "above_valence_band_eV": 11.14, "below_conduction_band_eV": 2.21}, {"charges": "-3/-4", "above_valence_band_eV": 11.86, "below_conduction_band_eV": 1.48}]}}}, "formation_energy_from_the_elements_in_mid_gap": {"about": "The guest comes from its element at 0 K, and any atom that it replaces returns to its own, so no compound limits their chemical potentials. The Fermi level is in the middle of HSE06's gap, and each method has its own lowest charge there. The elements have r²SCAN's structures and magnetic orders in each method, but for weak moments and moves worth under 0.05 eV, and any change that r²SCAN found in a larger supercell is added in each. Unless it's noted otherwise, the r²SCAN and rev-vdW-DF2 values are VASP's, shifted by our DFT code's difference from it on single points in r²SCAN. The HSE06 value comes from the same code and supercells as its levels, with no dispersion forces. The rev-vdW-DF2 value comes from single points in VASP on r²SCAN's structures and spins, at each charge within 0.5 eV of the lowest in r²SCAN. HSE06's and rev-vdW-DF2's formation energies haven't been checked against measurements.", "r²SCAN": {"program": "VASP, shifted towards our DFT code", "charge": 0, "energy_eV": 6.08}, "HSE06": {"program": "our DFT code", "charge": 0, "energy_eV": 6.01, "by_charge_with_fermi_level_at_valence_band_top_eV": {"+2": -2.77, "0": 6.01, "−2": 22.63, "−3": 31.11, "−4": 40.22}}, "rev-vdW-DF2": {"program": "VASP, shifted towards our DFT code", "charge": 0, "energy_eV": 5.56}, "agreement": {"on_the_sign": "they agree", "spread_eV": 0.52, "spread_as_percent_of_the_mean_size": 9}}, "explaining_quantities": {"about": "These are for the first supercell, and the charges that came out stable, except those whose energy is only an estimate. Each functional relaxes from the last one's structure, and stops once it's predicted to gain under 8 meV more (16 in r²SCAN, after its first step), so distances may be a few hundredths of an Å off its own minimum, or still the last one's. One k-point can split bonds that should be equal, by as much as 6% for a soft centre in a narrow gap, and so a splitting of that size doesn't show a real distortion. A guest's move off its site may be false too. Orbitals are Kohn–Sham ones at the supercell's one k-point, which misses the band edges, and count from that functional's own valence-band top with no correction for the cell's charge, so they aren't transition levels. The nearest atoms needn't all be bonded.", "host_band_edges_on_r²SCAN's_structure_with_the_mean_potentials_aligned": {"r²SCAN": {"valence_band_top_eV": 0.0, "conduction_band_bottom_eV": 8.04}, "HSE06": {"valence_band_top_eV": -1.04, "conduction_band_bottom_eV": 8.41}}, "host_static_permittivity_in_r²SCAN_principal_values": [7.2, 7.2, 7.2], "r²SCAN": {"moments_and_shares": "within VASP's atomic spheres", "nearest_atoms_of_the_replaced_atom_Å": {"F": [2.35, 2.35, 2.35, 2.35, 2.35, 2.35, 2.35, 2.35]}, "by_charge": {"+2": {"nearest_atoms_Å": {"F": [2.11, 2.11, 2.11, 2.12, 2.12, 2.13, 2.13, 2.13]}, "guest_off_its_site_Å": 0.02, "largest_move_of_a_host_atom_Å": 0.24, "the_cell's_moment_μB": 0, "highest_filled_orbital": {"eV": -0.2, "percent_on_the_guest": 0}, "lowest_empty_orbital": {"eV": 5.05, "percent_on_the_guest": 53}}, "0": {"no_atom_moved_in_this_functional": true, "nearest_atoms_Å": {"F": [2.44, 2.44, 2.44, 2.45, 2.45, 2.45, 2.45, 2.45]}, "guest_off_its_site_Å": 0.0, "largest_move_of_a_host_atom_Å": 0.09, "the_cell's_moment_μB": 0, "highest_filled_orbital": {"eV": 2.7, "percent_on_the_guest": 49}, "lowest_empty_orbital": {"eV": 8.18, "percent_on_the_guest": 50}}, "-2": {"nearest_atoms_Å": {"F": [2.45, 2.46, 2.47, 2.74, 2.75, 2.77, 3.24], "Ca": [3.53]}, "guest_off_its_site_Å": 0.35, "largest_move_of_a_host_atom_Å": 1.92, "the_cell's_moment_μB": 0, "highest_filled_orbital": {"eV": 5.91, "percent_on_the_guest": 65}, "lowest_empty_orbital": {"eV": 7.58, "percent_on_the_guest": 53}}, "-3": {"nearest_atoms_Å": {"F": [2.42, 2.43, 3.06, 3.08, 3.27], "Ca": [3.29, 3.3, 3.3]}, "guest_off_its_site_Å": 0.84, "largest_move_of_a_host_atom_Å": 1.73, "the_cell's_moment_μB": 1, "moment_on_the_guest_μB": 0.34, "highest_filled_orbital": {"eV": 5.39, "percent_on_the_guest": 70}, "lowest_empty_orbital": {"eV": 6.85, "percent_on_the_guest": 63}}, "-4": {"nearest_atoms_Å": {"F": [2.42, 3.05, 3.25, 3.26, 3.3], "Ca": [3.17, 3.18, 3.31]}, "guest_off_its_site_Å": 0.85, "largest_move_of_a_host_atom_Å": 1.69, "the_cell's_moment_μB": 0, "highest_filled_orbital": {"eV": 5.53, "percent_on_the_guest": 66}, "lowest_empty_orbital": {"eV": 7.02, "percent_on_the_guest": 60}}}}, "HSE06": {"moments_and_shares": "Hirshfeld's and Voronoi's, in our DFT code", "nearest_atoms_of_the_replaced_atom_Å": {"F": [2.35, 2.35, 2.35, 2.35, 2.35, 2.35, 2.35, 2.35]}, "by_charge": {"+2": {"nearest_atoms_Å": {"F": [2.1, 2.1, 2.11, 2.11, 2.11, 2.11, 2.11, 2.11]}, "guest_off_its_site_Å": 0.0, "largest_move_of_a_host_atom_Å": 0.25, "the_cell's_moment_μB": 0, "highest_filled_orbital": {"eV": -0.17, "percent_on_the_guest": 0}, "lowest_empty_orbital": {"eV": 6.92, "percent_on_the_guest": 38}}, "0": {"no_atom_moved_in_this_functional": true, "nearest_atoms_Å": {"F": [2.44, 2.44, 2.44, 2.45, 2.45, 2.45, 2.45, 2.45]}, "guest_off_its_site_Å": 0.0, "largest_move_of_a_host_atom_Å": 0.09, "the_cell's_moment_μB": 0, "highest_filled_orbital": {"eV": 3.18, "percent_on_the_guest": 44}, "lowest_empty_orbital": {"eV": 9.57, "percent_on_the_guest": 26}}, "-2": {"nearest_atoms_Å": {"F": [2.44, 2.45, 2.46, 2.76, 2.76, 2.79, 3.25], "Ca": [3.52]}, "guest_off_its_site_Å": 0.38, "largest_move_of_a_host_atom_Å": 1.91, "the_cell's_moment_μB": 0, "highest_filled_orbital": {"eV": 6.63, "percent_on_the_guest": 48}, "lowest_empty_orbital": {"eV": 8.94, "percent_on_the_guest": 33}}, "-3": {"nearest_atoms_Å": {"F": [2.41, 2.41, 3.07, 3.1, 3.27], "Ca": [3.3, 3.3, 3.3]}, "guest_off_its_site_Å": 0.84, "the_cell's_moment_μB": 1, "moment_on_the_guest_μB": 0.57, "highest_filled_orbital": {"eV": 6.17, "percent_on_the_guest": 53}, "lowest_empty_orbital": {"eV": 8.15}}, "-4": {"nearest_atoms_Å": {"F": [2.4, 3.09, 3.24, 3.27, 3.32], "Ca": [3.14, 3.18, 3.29]}, "guest_off_its_site_Å": 0.86, "largest_move_of_a_host_atom_Å": 1.62, "the_cell's_moment_μB": 0, "highest_filled_orbital": {"eV": 6.31, "percent_on_the_guest": 51}, "lowest_empty_orbital": {"eV": 8.4, "percent_on_the_guest": 42}}}}, "DD-RSH-CAM": {"moments_and_shares": "Hirshfeld's and Voronoi's, in our DFT code", "nearest_atoms_of_the_replaced_atom_Å": {"F": [2.35, 2.35, 2.35, 2.35, 2.35, 2.35, 2.35, 2.35]}, "by_charge": {"+2": {"nearest_atoms_Å": {"F": [2.08, 2.08, 2.08, 2.08, 2.08, 2.08, 2.08, 2.08]}, "guest_off_its_site_Å": 0.0, "largest_move_of_a_host_atom_Å": 0.28, "the_cell's_moment_μB": 0, "highest_filled_orbital": {"eV": -0.16, "percent_on_the_guest": 0}, "lowest_empty_orbital": {"eV": 11.74, "percent_on_the_guest": 37}}, "0": {"no_atom_moved_in_this_functional": true, "nearest_atoms_Å": {"F": [2.44, 2.44, 2.44, 2.45, 2.45, 2.45, 2.45, 2.45]}, "guest_off_its_site_Å": 0.0, "largest_move_of_a_host_atom_Å": 0.09, "the_cell's_moment_μB": 0, "highest_filled_orbital": {"eV": 4.49, "percent_on_the_guest": 50}, "lowest_empty_orbital": {"eV": 13.48, "percent_on_the_guest": 26}}, "-2": {"nearest_atoms_Å": {"F": [2.44, 2.45, 2.46, 2.8, 2.81, 2.83, 3.35], "Ca": [3.52]}, "guest_off_its_site_Å": 0.38, "largest_move_of_a_host_atom_Å": 1.85, "the_cell's_moment_μB": 0, "highest_filled_orbital": {"eV": 8.26, "percent_on_the_guest": 52}, "lowest_empty_orbital": {"eV": 12.74, "percent_on_the_guest": 35}}, "-3": {"nearest_atoms_Å": {"F": [2.41, 2.42, 3.13, 3.16], "Ca": [3.31, 3.31, 3.32, 3.32]}, "guest_off_its_site_Å": 0.83, "largest_move_of_a_host_atom_Å": 1.64, "the_cell's_moment_μB": 1, "moment_on_the_guest_μB": 0.59, "highest_filled_orbital": {"eV": 7.83, "percent_on_the_guest": 53}, "lowest_empty_orbital": {"eV": 11.97}}, "-4": {"nearest_atoms_Å": {"F": [2.38, 3.18, 3.28, 3.31, 3.38], "Ca": [3.18, 3.23, 3.32]}, "guest_off_its_site_Å": 0.81, "largest_move_of_a_host_atom_Å": 1.57, "the_cell's_moment_μB": 0, "highest_filled_orbital": {"eV": 8.09, "percent_on_the_guest": 53}, "lowest_empty_orbital": {"eV": 12.23, "percent_on_the_guest": 41}}}}}, "structure": {"host": {"relaxed_in": "r²SCAN", "relaxed_by": "our DFT code", "cell": {"a": 5.438}, "sites": [["Ca", "4a", 0, 0, 0], ["F", "8c", 0.25, 0.25, 0.25]], "starting_structure": "a measured one from the Crystallography Open Database"}, "defect_in_r²SCAN": {"supercell_vectors_Å": [[-2.719, 5.438, 8.157], [8.157, 5.438, 2.719], [-8.157, 5.438, -2.719]], "the_16_nearest_atoms_from_the_guest_by_charge_Å": {"+2": [["F", -1.2, -1.23, -1.23], ["F", -1.21, 1.23, -1.22], ["F", -1.21, -1.22, 1.23], ["F", -1.2, 1.24, 1.23], ["F", 1.25, -1.22, -1.21], ["F", 1.24, 1.23, -1.21], ["F", 1.23, -1.22, 1.23], ["F", 1.24, 1.22, 1.22], ["Ca", -2.72, 0.0, -2.76], ["Ca", -2.73, -2.75, 0.02], ["Ca", -2.73, 2.76, 0.02], ["Ca", -2.75, 0.0, 2.74], ["Ca", 0.0, -2.76, -2.74], ["Ca", 0.0, 2.76, -2.74], ["Ca", 0.03, -2.76, 2.75], ["Ca", 2.78, 0.0, -2.73]], "0": [["F", -1.41, 1.41, -1.41], ["F", -1.41, 1.41, 1.41], ["F", 1.42, 1.41, -1.41], ["F", -1.41, -1.41, -1.41], ["F", 1.41, 1.41, 1.42], ["F", -1.41, -1.41, 1.41], ["F", 1.42, -1.41, -1.41], ["F", 1.42, -1.41, 1.42], ["Ca", 2.74, 0.0, -2.73], ["Ca", -2.74, 0.0, 2.73], ["Ca", -2.73, 0.0, -2.74], ["Ca", 0.01, 2.74, -2.73], ["Ca", -2.73, 2.74, 0.0], ["Ca", 0.0, 2.74, 2.74], ["Ca", 0.01, -2.74, -2.73], ["Ca", -2.73, -2.74, 0.0]], "-2": [["F", -1.26, 1.68, 1.28], ["F", 1.69, -1.26, 1.27], ["F", -1.25, -1.27, -1.71], ["F", -1.35, 1.68, -1.69], ["F", 1.69, -1.36, -1.69], ["F", 1.7, 1.69, 1.39], ["F", 1.89, 1.87, -1.86], ["Ca", -2.51, -2.48, -0.08], ["Ca", -2.49, 0.07, 2.51], ["Ca", 0.06, -2.51, 2.51], ["Ca", -2.52, 2.93, -0.2], ["Ca", -2.53, 0.18, -2.93], ["Ca", 2.94, -2.52, -0.2], ["Ca", 2.93, 0.19, 2.54], ["Ca", 0.2, 2.94, 2.56], ["Ca", 0.22, -2.55, -2.97]], "-3": [["F", -0.75, -1.6, -1.66], ["F", -0.76, 1.62, 1.64], ["F", 2.26, -1.43, -1.48], ["F", 2.27, 1.48, 1.47], ["F", 2.4, -1.56, 1.59], ["Ca", -1.94, -2.66, 0.07], ["Ca", -1.91, -0.08, 2.68], ["Ca", -1.92, 0.1, -2.69], ["Ca", -1.9, 2.71, -0.12], ["F", 2.42, 1.62, -1.58], ["F", -1.48, 2.31, -2.34], ["F", -1.56, -2.32, 2.34], ["F", -3.34, -1.31, -1.34], ["Ca", 0.7, -2.65, 2.68], ["F", -3.33, 1.37, 1.35], ["Ca", 0.77, 2.68, -2.75]], "-4": [["F", -1.44, 1.46, 1.3], ["F", 2.09, -2.01, 0.98], ["Ca", -2.28, -0.48, 2.15], ["Ca", 0.52, 2.28, 2.15], ["F", 1.86, -1.77, -2.0], ["F", -1.16, -2.06, -2.25], ["F", 2.11, 1.23, -2.22], ["Ca", -2.28, 2.32, -0.65], ["F", -1.65, 1.69, -2.73], ["Ca", 0.32, -2.99, 2.09], ["F", 2.72, 1.85, 1.69], ["F", -1.92, -2.69, 1.73], ["Ca", 3.08, -0.34, 2.11], ["Ca", -2.36, -3.0, -0.54], ["F", -0.87, 0.92, 3.66], ["Ca", 3.12, 2.31, -0.49]]}}}, "notes": {"on all the methods": ["Charges from +2 to −4 were calculated, in a supercell of 60 atoms whose images lie 10.2 Å apart. There, at one mean-value k-point, away from Γ, VASP relaxed 94 defect structures with PBEsol, and then, with r²SCAN, the best at each charge that the defect held. A relaxation stops, often at its first step in the second functional, once it is predicted to gain under 4 meV more in the first or 8 meV in the second (16 after its first step), and that gain is counted. One that runs out of steps may have up to 50 meV left. The size correction (after Kumagai and Oba) uses a static permittivity of 7.2. Of the structures in PBEsol, 52 began from random distortions, at charges of +2, +1, 0, −1, −2, −3 and −4, and four of these came to no usable end. Where PBEsol left other forms near the best there, the lowest few were relaxed in r²SCAN too. Last, 15 in PBEsol began from the best structure of a nearby charge. That stage found no clearly lower state that is counted. Since the first supercell's size can decide between close structures, one more of them, at a charge of −4, was relaxed in r²SCAN in a larger one too. For the charge −4 such a structure lies 0.15 eV (2% of HSE06's gap) below the earlier choice there, and 0.09 eV below it in the first supercell. It takes that one's place in both cells. A structure that was replaced didn't go on to the hybrids, in which it could be the lower.", "Only the nearest neighbours are listed, so longer bonds may be left out.", "Every value leaves out spin–orbit coupling, which in r²SCAN hardly changes the host's gap.", "The host was relaxed with its symmetry kept. On a coarser k-mesh that both codes took, VASP's gap with the supercell's PAW files differs from our DFT code's in HSE06 by −0.006 eV (−0.1%), and in DD-RSH-CAM by −0.030 eV (−0.2%).", "DD-RSH-CAM's share of exact exchange comes from the electronic permittivity in r²SCAN, and wasn't made self-consistent. Fitted to the screening in the random-phase approximation on r²SCAN's bands, its inverse range is 1.51 Å⁻¹.", "The search can still miss a lower structure. In 91 settled defects of a random sample, twelve further random starting structures at each charge that they held lowered the least energy at some Fermi level by over 0.1 eV in 11, in r²SCAN's first supercell. The median of those falls was 0.4 eV (17% of the gap), and the largest 1.9 eV. Counting unstable charges too, 27 of 424 states fell by over 0.1 eV. This record's values include no such further random structures.", "To scale any error here, 0.1 eV is 1.1% of this crystal's gap in HSE06. The tests and other runs of ours that the methods' notes cite mostly used earlier builds of the programs."], "on r²SCAN": ["Aligned by the mean electrostatic potential, HSE06's valence-band top lies 1.04 eV below r²SCAN's, and its conduction-band bottom 0.37 eV above r²SCAN's, whose gap is 8.04 eV with the supercell's settings. Unless it is said below, a deep level stays put while those edges move, so its depth changes by that edge's shift.", "With r²SCAN, VASP also relaxed the states that are stable or nearly so in a larger supercell, of 117 atoms whose images lie 12.8 Å apart, and corrected them likewise. That changed their energies by +0.03 eV at +2, +0.05 eV at +1, −0.01 eV at 0, −0.03 eV at −1, 0.00 eV at −2, +0.04 eV at −3 and +0.11 eV at −4. The results include those changes, while the structures and the relaxation that follows a capture are the first cell's. Any other charge takes the change of the nearest one that was repeated, or of that one's earlier structure where the larger cell chose another. Counting from the valence-band top, and with the structures that the larger cell chose, the first cell alone gave (+2/0) at 4.31 eV; (0/−2) at 8.26 eV; (−2/−3) at 8.34 eV; (−3/−4) at 9.00 eV.", "The level (+2/0) takes more than one electron at once (negative U), and there the charge +1 lies 0.19 eV higher. The level (0/−2) takes more than one electron at once (negative U), and there the charge −1 lies 0.20 eV higher.", "At a charge of +2, it has 8 F at 2.12 Å, where Ca had 8 F at 2.35 Å. At a charge of 0, it has 8 F at 2.44 Å, where Ca had 8 F at 2.35 Å. At a charge of −2, it has 6 F at 2.45 to 2.77 Å, where Ca had 8 F at 2.35 Å (of which 2 F are now 3.24 to 3.93 Å away), and lies 0.3 Å off the site, and one F atom has moved 1.9 Å away from the defect's site. At a charge of −3, with one unpaired electron and 70% of the atoms' spin on one Sn, it has 2 F at 2.42 Å, where Ca had 8 F at 2.35 Å (of which 6 F are now 3.06 to 3.64 Å away), and lies 0.8 Å off the site, and 2 F atoms have moved 1.7 Å away from the defect's site. At a charge of −4, it has 1 F at 2.42 Å, where Ca had 8 F at 2.35 Å (of which 7 F are now 3.05 to 3.73 Å away), and lies 0.8 Å off the site, and 3 F atoms have moved 1.3 to 1.7 Å away from the defect's site.", "At a charge of +2 the defect can capture an electron from the conduction-band bottom, which frees 4.97 eV. The atoms then move, by 2.2 amu^½ Å in mass-weighted distance, and give 2.20 eV to phonons, so the emission peaks at 2.77 eV. Of that relaxation, 0.68 eV is the correction for the cell's size, mostly for the ions' polarisation beyond it. The motion and its forces are only those within the cell. By the forces that set off that motion, the phonons' mean energy is 58 meV, and so the Huang–Rhys factor is 38. That makes the band 0.84 eV wide at half its height in the cold, and 0.94 eV at 300 K. The two states' parabolas cross 0.87 eV up, which is the classical barrier to capture without light. Any error in HSE06's gap passes into these energies. This capture is at the level (+2/+1), 4.47 eV above the valence-band top and 4.97 eV below the conduction-band bottom. That isn't among the levels above, since the state at a charge of +1 misses being stable by 0.19 eV where it comes nearest. In that state, with one unpaired electron and 52% of the atoms' spin on one Sn, it has 8 F at 2.28 Å, where Ca had 8 F at 2.35 Å. Stiff modes rule the phonons' mean energy, so the Huang–Rhys factor is a lower bound. In our tests of an earlier version of this method in GaN, emission peaks were 0.15 to 0.9 eV too low, or 4 to 26% of its gap.", "The search stops at a charge of −4, though the defect may have room for more electrons. So a level may be missing, and the formation energy too high where the Fermi level is high.", "F₂ is taken as no richer than at 1000 K and 1 bar, and all else is at 0 K. With the Fermi level less than 3.98 eV above the valence-band top, or less than 0.93 eV below the conduction-band bottom, its energy is below zero, so it would form until it had pushed the Fermi level back.", "The size correction reaches 3.0 eV in the first supercell, so the energy at a charge of −3 and −4 is less sure. HSE06 often makes so wide a gap too narrow, by a few tenths of an eV or, in the widest, by over 2 eV, so levels may lie further from one edge or both than is given, and one just inside the true gap may be missed. The edges' error also passes into the formation energies of charged states, and of those with a shallow or localised carrier.", "The chemical potentials rest on energies at 0 K in r²SCAN, by our DFT code, of the elements, the host and any competing phases, each relaxed within its symmetry and searched for lower magnetic states in small cells. Those phases were picked from lists of known and predicted crystals by earlier calculations and learned potentials' estimates, so one may have been missed. Unmeasured cells that seem to be only the host with a little of the guest weren't counted.", "The formation energy depends only on the difference between the two chemical potentials, and other pairs may give the same."], "on HSE06": ["Our DFT code then relaxed the perfect cell and seven of the defect's structures in HSE06, on the same lattice. The perfect cell's atoms hardly moved. The valence-band top is the perfect cell's highest level, moved by HSE06's step from its k-point to the true top, and the gap of 9.4 eV is HSE06's by our DFT code.", "At each structure's end our DFT code searched for a lower electronic state, with the net spin free. The atoms were held in that search, so it can miss a state that is lower only once they have moved. For the states that count it found none more than 0.03 eV lower.", "With r²SCAN, VASP also relaxed the states that are stable or nearly so in a larger supercell, of 117 atoms whose images lie 12.8 Å apart, and corrected them likewise. That changed their energies by +0.03 eV at +2, +0.05 eV at +1, −0.01 eV at 0, −0.03 eV at −1, 0.00 eV at −2, +0.04 eV at −3 and +0.11 eV at −4. HSE06 wasn't run in that cell, and its energies at those charges are given the same changes. Any other charge takes the change of the nearest one that was repeated, or of that one's earlier structure where the larger cell chose another.", "As the Fermi level rises through the gap, the defect's charge goes from +2 to 0, then −2, then −3, then −4. (+2/0) lies 4.39 eV above the valence-band top and 5.05 eV below the conduction-band bottom. It takes more than one electron at once (negative U), and there the charge +1 lies 0.36 eV higher. (0/−2) lies 8.31 eV above the valence-band top and 1.14 eV below the conduction-band bottom. It takes more than one electron at once (negative U), and there the charge −1 lies 0.16 eV higher. (−2/−3) lies 8.48 eV above the valence-band top and 0.96 eV below the conduction-band bottom. (−3/−4) lies 9.11 eV above the valence-band top and 0.33 eV below the conduction-band bottom.", "Counting from the valence-band top, the study from r²SCAN's energies, in the same gap, has (+2/0) at 4.29 eV; (0/−2) at 8.26 eV; (−2/−3) at 8.39 eV; (−3/−4) at 9.06 eV.", "At a charge of +2, it has 8 F at 2.11 Å, where Ca had 8 F at 2.35 Å. At a charge of 0, it has 8 F at 2.44 Å, where Ca had 8 F at 2.35 Å. At a charge of −2, it has 6 F at 2.44 to 2.79 Å, where Ca had 8 F at 2.35 Å (of which 2 F are now 3.25 to 3.88 Å away), and lies 0.4 Å off the site, and one F atom has moved 1.9 Å away from the defect's site. At a charge of −3, with one unpaired electron and 57% of the atoms' spin on one Sn, it has 2 F at 2.41 Å, where Ca had 8 F at 2.35 Å (of which 6 F are now 3.07 to 3.61 Å away), and lies 0.8 Å off the site, and 2 F atoms have moved 1.6 to 1.7 Å away from the defect's site. At a charge of −4, it has 1 F at 2.40 Å, where Ca had 8 F at 2.35 Å (of which 7 F are now 3.09 to 3.64 Å away), and lies 0.9 Å off the site, and 3 F atoms have moved 1.3 to 1.6 Å away from the defect's site.", "The defect's own relaxation in HSE06 gained 0.03 eV at +2, 0.00 eV at +1, 0.00 eV at 0, 0.01 eV at −1, 0.02 eV at −2, 0.03 eV at −3 and 0.04 eV at −4.", "The following capture's numbers are only for information, and aren't settled, since one of its two states isn't counted as stable. At a charge of +1 the defect can capture a hole from the valence-band top, which frees 4.75 eV. The atoms then move, by 2.3 amu^½ Å in mass-weighted distance, and give 2.30 eV to phonons, so the emission peaks at 2.45 eV. Of that relaxation, 0.78 eV is the correction for the cell's size, mostly for the ions' polarisation beyond it. The motion and its forces are only those within the cell. By the forces that set off that motion, the phonons' mean energy is 50 meV, and so the Huang–Rhys factor is 46. That makes the band 0.80 eV wide at half its height in the cold, and 0.93 eV at 300 K. The two states' parabolas cross 0.65 eV up, which is the classical barrier to capture without light. Any error in HSE06's gap passes into these energies. This capture is at the level (+2/+1), 4.75 eV above the valence-band top and 4.69 eV below the conduction-band bottom. That isn't among the levels above, since the state at a charge of +1 misses being stable by 0.36 eV where it comes nearest. In that state, with one unpaired electron and 46% of the atoms' spin on one Sn, it has 8 F at 2.26 Å, where Ca had 8 F at 2.35 Å.", "The search stops at a charge of −4, though the defect may have room for more electrons. So a level may be missing where the Fermi level is high.", "HSE06 often makes so wide a gap too narrow, by a few tenths of an eV or, in the widest, by over 2 eV, so levels may lie further from one edge or both than is given, and one just inside the true gap may be missed."], "on DD-RSH-CAM": ["Our DFT code then relaxed the perfect cell and seven of the defect's structures in DD-RSH-CAM, on the same lattice. The perfect cell's atoms hardly moved. The valence-band top is the perfect cell's highest level, moved by DD-RSH-CAM's step from its k-point to the true top, and the gap of 13.3 eV is DD-RSH-CAM's by our DFT code. DD-RSH-CAM's share of exact exchange falls from 100% at short range to 46% at long range, which is the inverse of the crystal's electronic permittivity, and is half way between at 0.3 Å.", "At each structure's end our DFT code searched for a lower electronic state, with the net spin free. The atoms were held in that search, so it can miss a state that is lower only once they have moved. For the states that count it found none more than 0.03 eV lower.", "With r²SCAN, VASP also relaxed the states that are stable or nearly so in a larger supercell, of 117 atoms whose images lie 12.8 Å apart, and corrected them likewise. That changed their energies by +0.03 eV at +2, +0.05 eV at +1, −0.01 eV at 0, −0.03 eV at −1, 0.00 eV at −2, +0.04 eV at −3 and +0.11 eV at −4. DD-RSH-CAM wasn't run in that cell, and its energies at those charges are given the same changes. Any other charge takes the change of the nearest one that was repeated, or of that one's earlier structure where the larger cell chose another.", "As the Fermi level rises through the gap, the defect's charge goes from +2 to 0, then −2, then −3, then −4. (+2/0) lies 7.45 eV above the valence-band top and 5.89 eV below the conduction-band bottom. It takes more than one electron at once (negative U), and there the charge +1 lies 0.60 eV higher. (0/−2) lies 11.03 eV above the valence-band top and 2.32 eV below the conduction-band bottom. It takes more than one electron at once, but there the charge −1 lies 0.06 eV higher, so near that a negative U isn't shown. (−2/−3) lies 11.14 eV above the valence-band top and 2.21 eV below the conduction-band bottom. (−3/−4) lies 11.86 eV above the valence-band top and 1.48 eV below the conduction-band bottom.", "Counting from the valence-band top, the study from r²SCAN's energies, in HSE06's gap of 9.4 eV, has (+2/0) at 4.29 eV; (0/−2) at 8.26 eV; (−2/−3) at 8.39 eV; (−3/−4) at 9.06 eV. That puts (+2/0) 5.16 eV, (0/−2) 1.18 eV, (−2/−3) 1.06 eV and (−3/−4) 0.38 eV below HSE06's conduction-band bottom.", "At a charge of +2, it has 8 F at 2.08 Å, where Ca had 8 F at 2.35 Å. At a charge of 0, it has 8 F at 2.44 Å, where Ca had 8 F at 2.35 Å. At a charge of −2, it has 6 F at 2.44 to 2.83 Å, where Ca had 8 F at 2.35 Å (of which 2 F are now 3.35 to 3.82 Å away), and lies 0.4 Å off the site, and one F atom has moved 1.8 Å away from the defect's site. At a charge of −3, with one unpaired electron and 59% of the atoms' spin on one Sn, it has 2 F at 2.41 Å, where Ca had 8 F at 2.35 Å (of which 6 F are now 3.13 to 3.56 Å away), and lies 0.8 Å off the site, and 2 F atoms have moved 1.6 Å away from the defect's site. At a charge of −4, it has 1 F at 2.38 Å, where Ca had 8 F at 2.35 Å (of which 7 F are now 3.18 to 3.62 Å away), and lies 0.8 Å off the site, and 3 F atoms have moved 1.3 to 1.6 Å away from the defect's site.", "The defect's own relaxation in DD-RSH-CAM gained 0.15 eV at +2, 0.04 eV at +1, 0.00 eV at 0, 0.02 eV at −1, 0.05 eV at −2, 0.08 eV at −3 and 0.10 eV at −4.", "The following capture's numbers are only for information, and aren't settled, since one of its two states isn't counted as stable. At a charge of −2 the defect can capture a hole from the valence-band top, which frees 10.97 eV. Of that relaxation, 0.62 eV is the correction for the cell's size, mostly for the ions' polarisation beyond it. The motion and its forces are only those within the cell. By the forces that set off that motion, the phonons' mean energy is 35 meV, and so the Huang–Rhys factor is 47. That makes the band 0.57 eV wide at half its height in the cold, and 0.74 eV at 300 K. The two states' parabolas cross 12.9 eV up, which is the classical barrier to capture without light. Any error in DD-RSH-CAM's gap passes into these energies. This capture is at the level (−1/−2), 10.97 eV above the valence-band top and 2.38 eV below the conduction-band bottom. That isn't among the levels above, since the state at a charge of −1 misses being stable by 0.06 eV where it comes nearest. In that state, with one unpaired electron and 61% of the atoms' spin on one Sn, it has 7 F at 2.49 to 3.03 Å, where Ca had 8 F at 2.35 Å (of which 1 F is now 3.06 Å away), and 2 F atoms have moved 0.7 Å away from the defect's site.", "The search stops at a charge of −4, though the defect may have room for more electrons. So a level may be missing where the Fermi level is high.", "In our tests on seven alkali halides, DD-RSH-CAM's gap was within 0.45 eV of the measured one in five, and 0.8 and 1.3 eV too wide in the two fluorides. So this gap may be too wide, and levels may lie nearer one edge or both than is given."]}, "run_times": ["HSE06 single point, with a search for lower states, in our DFT code, 2 runs (60 atoms): 125 to 194 s each on 8 vCPUs (AMD EPYC, Intel Xeon).", "HSE06 relaxation, with a search for lower states, in our DFT code, 8 runs (60 atoms): 82 to 727 s each on 8 vCPUs (AMD EPYC, Intel Xeon).", "HSE06 band edges of the host in our DFT code (3 atoms): 7 s on 16 vCPUs (AMD EPYC).", "DD-RSH-CAM single point, with a search for lower states, in our DFT code, 2 runs (60 atoms): 270 to 997 s each on 8 vCPUs (AMD EPYC, Intel Xeon).", "DD-RSH-CAM relaxation, with a search for lower states, in our DFT code, 8 runs (60 atoms): 139 to 3,329 s each on 8 vCPUs (AMD EPYC, Intel Xeon).", "DD-RSH-CAM band edges of the host in our DFT code (3 atoms): 8 s on 16 vCPUs (AMD EPYC).", "HSE06 single point of a reference in our DFT code, 2 runs (1 to 2 atoms): 13 to 22 s each on 8 vCPUs (AMD EPYC).", "r²SCAN single point, with a search for lower states, in our DFT code, 6 runs (60 atoms): 30 to 205 s each on 8 vCPUs (AMD EPYC, Intel Xeon).", "r²SCAN single point of a reference in our DFT code, 2 runs (1 to 2 atoms): 3 to 4 s each on 8 vCPUs (AMD EPYC).", "G₀W₀ of the host in our DFT code (3 atoms): 6 s on 16 vCPUs (AMD EPYC).", "G₀W₀ of a doped supercell in our DFT code, 4 runs (60 atoms): 106 to 555 s each on 16 vCPUs (Intel Xeon)."]}